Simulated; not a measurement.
{"material": "amorphous SiO₂/largely crystalline HfO₂ with an oxide layer of 75% Mg and 25% W", "family": "dipole layers between amorphous silica and largely crystalline hafnia", "design": {"dopant": "Mg", "codopant": "W", "share": 25}, "added_cations_1e14_per_cm2": {"Mg": 5.44, "W": 1.81}, "method": "Learned potentials made this structure. NEP89 quenched the two films, and PET-MAD relaxed them, and then, with every mass set to 25 u, melted the middle of the stack at 5000 K, held it at 3200 K for 4.5 ps, cooled it to 1400 K in 9 ps and then to 100 K, and relaxed it. r²SCAN at 500 eV (PAW, Γ point, dipole correction) then relaxed it for up to 12 steps, towards 0.12 eV/Å. Atoms tagged 0 stayed where the potentials put them, and those tagged 2 moved as one body. The undoped stacks' and crystalline oxides' values were calculated beforehand in the DFT code, with the same PAW files. A threshold shift is the vacuum step of a blank, which is the same stack with a layer of HfO₂, less this stack's.", "check_against_measurements": "This method missed its check: for six elements, differences between mean shifts were 0.32 V off, where 0.25 was allowed and predicting no change gives 0.44. That supports a large change's direction, and not its size. The other quantities are unchecked. No measured shift was compared for W.", "limits": "There is no silicon channel, gate metal or fixed charge, and the layer was put at the interface by hand. The potentials have no explicit long-range electrostatics. PET-MAD's energies favour large dipoles more than r²SCAN's do, so it probably exaggerates differences between layers. The slab's free faces can set its gap. The melt's height is fixed by an assumed volume for each oxide, which the added thickness mostly repeats.", "note": "This is one small glass. Its step scatters from glass to glass by 0.6 to 1.2 V, depending on the layer, so only the mean of many is a prediction. A state's shares are as the DFT code divides it among the atoms, and another division would give other shares.", "zero_of_the_shifts": "The blank only adds HfO₂ to HfO₂, which should shift nothing, yet its vacuum step lies 0.26 ± 0.05 V from that of the stack with no layer, for an unknown cause. So the zero of these shifts is unsure by about that much, and those from the blank were mostly more negative than the measured ones. This layer's mean shift is negative from the blank and positive from the stack with no layer, so the calculation doesn't show which way it moves a threshold.", "threshold_shift_of_all_cells_V": {"mean": -0.252, "standard_error": 0.067, "cells": 127, "mean_from_the_stack_with_no_layer": 0.016}, "r2SCAN": {"vacuum_step_hafnia_less_silica_eV": -0.193, "slab_gap_eV": 2.653, "highest_filled_state_shares": {"Si": 0.0, "O": 0.95, "Hf": 0.05, "W": 0.0, "Mg": 0.0}, "lowest_empty_state_shares": {"Si": 0.0, "O": 0.38, "Hf": 0.05, "W": 0.56, "Mg": 0.01}, "threshold_shift_V": -1.724, "largest_force_left_eV_per_angstrom": 0.062, "dopants": {"Mg": {"effective_coordination_number": 4.45, "oxygen_bond_angstrom": 2.032, "share_of_its_oxygens_on_Si": 0.29, "share_of_its_oxygens_on_Hf": 0.67}, "W": {"effective_coordination_number": 4.34, "oxygen_bond_angstrom": 1.829, "share_of_its_oxygens_on_Si": 0.0, "share_of_its_oxygens_on_Hf": 0.67}}, "Si_O_Si_bridges": 45, "oxygens_on_one_Si": 6, "O_O_bonds": 0}, "structure_from_the_learned_potentials": {"cell_angstrom": [10.5, 10.5, 29.0], "elements": "Si Si O O Si O Si O O O O O Si O O O Si O O O O Si O O Si O O O O O Si O O O O O O Si O O Si O O O Si O O O O O O Si O Si O O O Si O Si Si O Si Si Si Si Si O Si O Si O O O O Hf O Hf O O Hf O O Hf Hf Hf O Hf Hf O Hf O O O O O O O O Hf Hf O O O Hf Hf O Hf O O O O O Hf O O Hf Hf O O O Hf O O O O O Hf O O O Hf Hf O O O O Hf Hf Hf O O O O W Mg O Mg O O O O O Mg O O O O W Mg Mg Mg O O", "tags": "11101100101010010100111100111001100011101110011100100000011110100000011022212222111112112111122221212221221222112112221111211121112221221121212111111111111111111111", "positions_angstrom": [[1.286, 7.977, 11.549], [10.318, 5.024, 11.293], [9.281, 7.808, 10.178], [8.092, 8.083, 7.91], [0.234, 2.906, 9.223], [0.418, 8.947, 12.474], [3.524, 4.917, 7.935], [3.116, 3.634, 6.991], [4.402, 8.496, 10.489], [4.098, 6.416, 5.444], [4.237, 3.124, 11.496], [0.769, 2.7, 6.014], [4.302, 7.537, 11.81], [2.774, 8.664, 6.414], [2.64, 6.227, 7.576], [7.691, 1.51, 9.832], [5.498, 5.743, 6.076], [0.356, 4.391, 9.898], [1.29, 6.825, 5.488], [4.812, 10.078, 6.008], [1.84, 8.838, 10.219], [4.584, 4.551, 10.758], [8.689, 5.162, 11.345], [3.512, 0.486, 10.875], [6.309, 0.128, 6.202], [5.06, 5.32, 7.582], [8.41, 7.748, 12.784], [9.39, 5.85, 14.476], [3.548, 4.601, 9.509], [6.863, 2.955, 7.645], [2.055, 2.389, 6.971], [5.152, 1.944, 9.394], [4.407, 5.931, 11.572], [10.346, 6.828, 7.829], [1.585, 2.335, 8.529], [8.13, 5.674, 8.923], [0.465, 1.253, 13.146], [7.495, 0.843, 11.304], [5.956, 1.098, 11.765], [6.619, 6.899, 6.02], [10.13, 2.093, 12.082], [10.43, 1.935, 10.491], [6.925, 7.079, 10.821], [3.594, 10.123, 8.443], [2.75, 7.057, 6.183], [7.477, 7.441, 15.287], [6.194, 4.531, 10.404], [7.727, 9.73, 11.237], [6.418, 1.572, 5.443], [9.166, 7.465, 5.588], [8.562, 1.616, 12.268], [3.431, 10.082, 6.836], [10.021, 4.987, 6.077], [7.791, 7.989, 6.302], [2.642, 0.963, 6.473], [6.151, 4.342, 5.468], [6.517, 0.387, 7.787], [8.791, 7.315, 14.291], [2.717, 7.719, 12.307], [3.295, 9.609, 9.974], [4.664, 1.646, 10.918], [9.66, 3.036, 7.998], [7.423, 5.565, 10.388], [9.029, 7.041, 8.749], [10.364, 6.546, 6.218], [6.956, 3.012, 6.012], [6.589, 1.735, 8.672], [8.534, 3.008, 5.616], [9.867, 3.431, 6.423], [10.48, 3.752, 12.427], [8.089, 8.16, 11.273], [7.341, 9.453, 5.749], [5.969, 7.403, 23.551], [8.361, 9.152, 21.544], [3.161, 0.402, 23.499], [8.178, 1.578, 15.857], [5.64, 2.152, 21.74], [9.778, 0.398, 22.029], [5.968, 0.403, 23.552], [3.112, 9.153, 21.542], [0.318, 7.477, 18.144], [9.557, 5.622, 17.754], [6.218, 2.45, 15.127], [3.104, 2.373, 19.398], [0.272, 3.542, 18.009], [7.113, 9.152, 23.129], [1.327, 1.853, 18.54], [8.056, 2.093, 19.418], [4.527, 7.402, 22.025], [0.896, 4.078, 16.128], [5.384, 0.358, 18.273], [4.09, 9.091, 18.23], [6.875, 0.402, 19.659], [5.64, 5.652, 21.739], [3.111, 2.153, 21.542], [0.719, 0.399, 23.555], [3.111, 5.655, 21.542], [1.565, 6.974, 19.502], [8.409, 3.903, 23.503], [8.296, 5.509, 19.458], [1.864, 5.649, 23.13], [5.968, 3.903, 23.553], [0.389, 9.151, 21.742], [2.578, 5.857, 14.442], [7.114, 5.651, 23.13], [1.864, 2.15, 23.129], [9.74, 3.838, 19.817], [7.113, 2.151, 23.13], [0.719, 3.9, 23.557], [3.16, 3.902, 23.498], [4.566, 7.176, 19.868], [4.068, 5.966, 17.622], [8.361, 2.153, 21.545], [5.34, 7.471, 18.058], [5.019, 8.03, 13.159], [3.161, 7.402, 23.501], [9.777, 7.4, 22.03], [4.528, 3.903, 22.025], [4.192, 0.698, 19.822], [9.284, 2.079, 17.741], [8.816, 3.331, 15.25], [3.129, 5.769, 19.485], [0.389, 5.65, 21.743], [6.585, 4.674, 16.798], [9.912, 0.454, 15.748], [9.442, 7.428, 19.89], [0.388, 2.15, 21.744], [0.393, 10.004, 14.221], [4.146, 3.983, 19.982], [7.098, 7.043, 18.947], [0.721, 7.4, 23.554], [1.866, 9.149, 23.128], [9.777, 3.9, 22.03], [6.638, 9.212, 17.776], [8.41, 7.402, 23.504], [8.41, 0.401, 23.502], [6.826, 1.782, 17.479], [8.121, 9.121, 19.431], [4.528, 0.404, 22.026], [2.531, 5.292, 16.217], [5.639, 9.153, 21.739], [9.43, 0.314, 19.816], [8.361, 5.654, 21.544], [7.184, 3.881, 19.405], [5.535, 3.25, 16.531], [10.393, 4.17, 14.444], [9.382, 9.026, 17.851], [6.035, 8.783, 14.659], [1.429, 9.449, 17.701], [4.044, 3.891, 15.824], [9.75, 8.469, 14.918], [7.223, 10.349, 15.199], [2.076, 4.285, 18.504], [0.016, 0.375, 18.043], [1.72, 7.101, 16.761], [3.668, 0.358, 16.492], [0.635, 6.421, 11.487], [2.136, 9.284, 14.927], [2.964, 9.283, 16.703], [8.338, 5.14, 16.018], [3.214, 7.629, 14.245], [8.296, 9.097, 16.239], [4.495, 2.317, 17.875], [4.361, 8.163, 15.896]]}, "structure_after_r2SCAN": {"cell_angstrom": [10.5, 10.5, 29.0], "elements": "Si Si O O Si O Si O O O O O Si O O O Si O O O O Si O O Si O O O O O Si O O O O O O Si O O Si O O O Si O O O O O O Si O Si O O O Si O Si Si O Si Si Si Si Si O Si O Si O O O O Hf O Hf O O Hf O O Hf Hf Hf O Hf Hf O Hf O O O O O O O O Hf Hf O O O Hf Hf O Hf O O O O O Hf O O Hf Hf O O O Hf O O O O O Hf O O O Hf Hf O O O O Hf Hf Hf O O O O W Mg O Mg O O O O O Mg O O O O W Mg Mg Mg O O", "tags": "11101100101010010100111100111001100011101110011100100000011110100000011022212222111112112111122221212221221222112112221111211121112221221121212111111111111111111111", "positions_angstrom": [[1.325, 7.95, 11.53], [10.339, 5.005, 11.286], [9.296, 7.803, 10.169], [8.092, 8.083, 7.91], [0.233, 2.898, 9.22], [0.45, 8.918, 12.438], [3.524, 4.917, 7.935], [3.116, 3.634, 6.991], [4.434, 8.486, 10.45], [4.098, 6.416, 5.444], [4.249, 3.11, 11.496], [0.769, 2.7, 6.014], [4.342, 7.526, 11.776], [2.774, 8.664, 6.414], [2.64, 6.227, 7.576], [7.697, 1.51, 9.822], [5.498, 5.743, 6.076], [0.362, 4.384, 9.881], [1.29, 6.825, 5.488], [4.812, 10.078, 6.008], [1.868, 8.814, 10.197], [4.6, 4.53, 10.752], [8.711, 5.141, 11.335], [3.526, 0.466, 10.879], [6.309, 0.128, 6.202], [5.06, 5.32, 7.582], [8.443, 7.747, 12.77], [9.46, 5.812, 14.399], [3.561, 4.583, 9.503], [6.863, 2.955, 7.645], [2.055, 2.389, 6.971], [5.153, 1.938, 9.392], [4.432, 5.92, 11.542], [10.346, 6.828, 7.829], [1.585, 2.335, 8.529], [8.13, 5.674, 8.923], [0.505, 1.221, 13.106], [7.511, 0.835, 11.294], [5.971, 1.084, 11.751], [6.619, 6.899, 6.02], [10.153, 2.066, 12.066], [10.431, 1.914, 10.47], [6.946, 7.067, 10.824], [3.594, 10.123, 8.443], [2.75, 7.057, 6.183], [7.55, 7.387, 15.257], [6.213, 4.51, 10.4], [7.747, 9.724, 11.219], [6.418, 1.572, 5.443], [9.166, 7.465, 5.588], [8.582, 1.601, 12.256], [3.431, 10.082, 6.836], [10.021, 4.987, 6.077], [7.791, 7.989, 6.302], [2.642, 0.963, 6.473], [6.151, 4.342, 5.468], [6.517, 0.387, 7.787], [8.86, 7.28, 14.259], [2.76, 7.702, 12.28], [3.314, 9.595, 9.969], [4.673, 1.633, 10.92], [9.66, 3.036, 7.998], [7.438, 5.552, 10.394], [9.029, 7.041, 8.749], [10.364, 6.546, 6.218], [6.956, 3.012, 6.012], [6.589, 1.735, 8.672], [8.534, 3.008, 5.616], [9.867, 3.431, 6.423], [10.508, 3.721, 12.394], [8.11, 8.154, 11.267], [7.341, 9.453, 5.749], [6.048, 7.356, 23.485], [8.44, 9.105, 21.478], [3.24, 0.355, 23.433], [8.26, 1.536, 15.796], [5.719, 2.106, 21.674], [9.857, 0.352, 21.963], [6.047, 0.356, 23.486], [3.191, 9.107, 21.476], [0.407, 7.426, 18.068], [9.642, 5.579, 17.671], [6.288, 2.381, 15.068], [3.193, 2.322, 19.344], [0.369, 3.488, 17.953], [7.192, 9.105, 23.063], [1.415, 1.808, 18.486], [8.152, 2.047, 19.356], [4.606, 7.356, 21.959], [0.979, 4.03, 16.066], [5.49, 0.313, 18.234], [4.175, 9.044, 18.158], [6.964, 0.362, 19.607], [5.719, 5.605, 21.673], [3.19, 2.107, 21.476], [0.798, 0.352, 23.489], [3.19, 5.609, 21.476], [1.647, 6.898, 19.41], [8.488, 3.857, 23.437], [8.399, 5.461, 19.393], [1.944, 5.603, 23.064], [6.047, 3.857, 23.487], [0.468, 9.104, 21.676], [2.692, 5.794, 14.373], [7.193, 5.605, 23.064], [1.943, 2.104, 23.064], [9.838, 3.801, 19.746], [7.192, 2.105, 23.064], [0.798, 3.854, 23.492], [3.239, 3.856, 23.432], [4.66, 7.13, 19.789], [4.142, 5.924, 17.541], [8.44, 2.107, 21.479], [5.428, 7.405, 17.99], [5.077, 8.014, 13.109], [3.24, 7.356, 23.435], [9.856, 7.353, 21.964], [4.607, 3.857, 21.959], [4.274, 0.644, 19.756], [9.378, 2.03, 17.666], [8.885, 3.287, 15.175], [3.227, 5.712, 19.42], [0.468, 5.604, 21.677], [6.642, 4.626, 16.72], [9.996, 0.41, 15.692], [9.528, 7.381, 19.821], [0.467, 2.104, 21.679], [0.474, 9.959, 14.197], [4.233, 3.933, 19.914], [7.19, 6.969, 18.857], [0.8, 7.354, 23.488], [1.944, 9.102, 23.063], [9.856, 3.853, 21.964], [6.726, 9.159, 17.728], [8.489, 7.356, 23.438], [8.489, 0.354, 23.436], [6.92, 1.734, 17.417], [8.214, 9.068, 19.374], [4.607, 0.357, 21.961], [2.614, 5.239, 16.151], [5.718, 9.106, 21.673], [9.517, 0.272, 19.751], [8.44, 5.608, 21.479], [7.289, 3.833, 19.331], [5.602, 3.191, 16.464], [10.469, 4.132, 14.409], [9.471, 8.984, 17.796], [6.104, 8.743, 14.627], [1.516, 9.412, 17.645], [4.107, 3.815, 15.761], [9.831, 8.423, 14.884], [7.32, 10.296, 15.137], [2.169, 4.237, 18.432], [0.11, 0.335, 18.001], [1.787, 7.051, 16.669], [3.716, 0.348, 16.43], [0.664, 6.397, 11.472], [2.218, 9.25, 14.867], [3.053, 9.261, 16.656], [8.397, 5.098, 15.954], [3.293, 7.588, 14.222], [8.362, 9.046, 16.208], [4.591, 2.26, 17.826], [4.456, 8.145, 15.83]]}, "run_times": ["melt and quench of 2 cells with the learned potential PET-MAD, 64 runs (164 atoms): 1,999 to 5,488 s each on 4 vCPUs (AMD EPYC, Intel Xeon).", "r²SCAN relaxation, 128 runs (164 atoms): 104 to 896 s each on 16 vCPUs (AMD EPYC, Intel Xeon).", "HSE06 single point, 4 runs (164 atoms): 408 to 715 s each on 16 vCPUs (AMD EPYC, Intel Xeon)."]}